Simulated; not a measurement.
{"formula": "LaPtGa2Al4", "space_group": "P4/mmm", "property": "surface energy and work function", "of": {"face": "(0 0 1)", "termination": "half a plane of La, with Ga at 1.22 Å beneath it as cut"}, "method": {"name": "r²SCAN on a slab", "program": "dft", "known_error": "In our r²SCAN tests, work functions were 0.2 eV too low on average and up to 0.7 (37 faces of 16 crystals), and five elements' mean surface energies within 21% of measurement; compounds' are untested."}, "notes": ["The surface stress is rough: in our test on one face of a metal, it went from 0.8 to 1.9 N/m with the mesh and the thickness.", "The cut leaves half of one plane on each side, and a face that ends in a whole plane can have very different values.", "The cut breaks 21.8 La–Al (3.47 Å), 21.8 La–Ga (3.27 Å) and 5.4 Ga–Ga (2.43 Å) bonds per nm², for the two new faces together.", "The slab is bare and stoichiometric. A learned potential (PET-OMat) chose its cut and starting positions, from which r²SCAN relaxed it. A reconstruction may have been missed, and no other thickness was tried.", "The values leave out spin–orbit coupling."], "values": {"surface_energy_J_per_m2": 1.32, "work_function_eV": 3.16, "tensile_surface_stress_averaged_over_directions_N_per_m": 1.7, "outer_atoms_move_out_from_slab_middle_A": {"La": -0.35}}, "structure": {"cell": {"a": 4.288, "c": 8.216}, "sites": [["La", "1a", 0, 0, 0], ["Pt", "1b", 0, 0, 0.5], ["Ga", "2h", 0.5, 0.5, 0.1482], ["Al", "4i", 0, 0.5, 0.3321]], "relaxed_in": "r²SCAN", "starting_structure": "a calculated one from the Open Quantum Materials Database", "slab": {"atoms": 32, "thickness_A": 16.4, "surface_cell": {"a": 4.29, "b": 8.58, "gamma": 90.0}}}, "ground_state": {"method": "r²SCAN", "program": "dft", "energy_above_hull_meV_per_atom": 0, "magnetic_order": "none"}, "run_times": {"this_property": ["The learned potential PET-OMat, first guess at the structure, which DFT may not use (8 atoms): 8 s on 4 vCPUs (Intel Xeon).", "The learned potential PET-OMat, screening and relaxations of candidate slabs, 3 runs (at most 112 atoms): from 45 s (1 face) to 3.5 min (12 faces) on 16 vCPUs (AMD EPYC), summing to 5.1 min.", "r²SCAN relaxation in a fixed cell (32 atoms, 36 k-points, cell with vacuum, 5 steps): 44 s on 16 vCPUs (AMD EPYC).", "r²SCAN relaxation in a fixed cell, 2 runs (45 k-points, cell with vacuum, 5 steps): 92 s (32 atoms) and 93 s (24 atoms) on 4 vCPUs.", "r²SCAN single point (32 atoms, 65 k-points, cell with vacuum): 3 s on one H100 GPU.", "r²SCAN single point, 4 runs: from 23 s (8 atoms, 1,456 k-points) to 94 s (32 atoms, 91 k-points, cell with vacuum) on 4 vCPUs, summing to 3.4 min.", "r²SCAN single point (24 atoms, 91 k-points, cell with vacuum): 14 s on 16 vCPUs (AMD EPYC 9R45).", "Together these used 2.1 vCPU-hours and 3 s of an H100.", "These runs were for 3 cuts of its faces together."]}}